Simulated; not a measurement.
{"formula": "TlAuCl2F2", "space_group": "C2/c", "property": "Mössbauer parameters", "of": {"nucleus": "197Au"}, "method": {"name": "r²SCAN+rVV10", "program": "dft", "known_error": "Those of linear gold(I) were 11 to 38% too small, and those of square-planar gold(III) up to 1.9 mm/s off, most of all where the measured one is near zero."}, "notes": ["Spin–orbit coupling is left out, which can move the gradients at and beside Tl and Au. In our tests it moved some heavy elements' by next to nothing, and Bi's in Bi₂Se₃ by over half.", "The remaining notes are on the crystal's structure and ground state.", "In our tests on compounds of Rh, Ir, Pd, Pt or Au with oxygen or a halogen, the gap in r²SCAN+rVV10 was typically 30 to 50% narrower than HSE06's, which may itself be too wide."], "caution": "The crystal's structure or ground state is in some doubt; see the notes after the results.", "structure": {"cell": {"a": 11.908, "b": 4.825, "c": 9.818, "beta": 107.47}, "sites": [["Tl", "4e", 0, 0.2058, 0.25], ["Au", "4c", 0.25, 0.25, 0], ["Cl", "8f", 0.1842, 0.0962, 0.6165], ["F", "8f", 0.0888, 0.3104, 0.8833]], "relaxed_in": "r²SCAN+rVV10", "starting_structure": "a calculated one, made by putting other elements into a structure from the Materials Project or the Crystallography Open Database and relaxing it with the learned potential PET-OMat"}, "values": {"sites": {"Au": {"isomer_shift_mm_per_s": null, "quadrupole_splitting_mm_per_s": 1.04, "Vzz_1e21_V_per_m2": 9.77, "asymmetry": 0.07, "Vzz_axis": "towards a neighbouring F"}}}, "ground_state": {"method": "r²SCAN+rVV10", "program": "dft", "energy_above_hull_meV_per_atom": 92, "magnetic_order": "none"}, "notes_on_the_results": {"notes": ["The parameters are for atoms at rest. Velocities are for the γ ray of 77.3 keV. The splitting has the sign of eQVzz, for the ground level's tabulated quadrupole moment Q of +547 mb (Stone, IAEA, INDC(NDS)-0833, 2021).", "At Au the isomer shift comes out as +0.31 mm/s.", "By Löwdin's projections in the DFT code, Au's d orbitals hold 9.04 electrons, and dxy + dx²−y² − (dxz + dyz)/2 − dz² is +0.52, with z along the axis of Vzz. These counts move charge from anions to cations, so they compare only between sites with like neighbours, and to about 0.03 electron. A positive imbalance makes Vzz more positive, but uneven p orbitals, which aren't counted, often outweigh it.", "The isomer shift is against a source in Pt, from the density at the nucleus by a straight line that is fitted to the measured shifts of 12 sites. It misses those by nearly a fifth of their range, so the shift isn't given as a value.", "The remaining notes are on the crystal's structure and ground state.", "The crystal's relaxation moved far from the starting structure."]}, "run_times": {"this_property": ["r²SCAN+rVV10 single point with electric field gradients (12 atoms, 180 k-points): 20 s on 4 vCPUs (Intel Xeon).", "r²SCAN+rVV10 single point (12 atoms, 180 k-points): 13 s on 16 vCPUs (Intel Xeon).", "Together these used 4.8 vCPU-minutes."]}}